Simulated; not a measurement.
{"formula": "Sc3Co2", "space_group": "P-3m1", "property": "plasma frequency and Fermi velocity", "method": {"name": "r²SCAN", "program": "The DFT code and BoltzTraP2 26.3.1", "known_error": "In our tests on 28 metals, its plasma frequencies missed the measured ones by 13% in the median and were mostly too high, most of all in the magnets Fe and FeSn, at 1.7 and 2.6 times the measured."}, "notes": ["BoltzTraP2 interpolated the bands from 2341 irreducible k-points. The sums over the Fermi surface are at 300 K, without spin–orbit coupling. The plasma frequency is Drude's, unscreened. All electrons are taken to have one mean free path λ, which isn't calculated. Correlations that make electrons heavier are left out.", "These are the figures of the magnetic order that is given, and can change much with that order.", "The remaining notes are on the crystal's structure and ground state.", "r²SCAN puts the magnetic metals Cr, Fe and Co too low in energy beside many of their compounds, so one that has been made can seem unstable, most of all where that element is among its competing phases.", "r²SCAN can give a metal moments that are too large, or that the real one lacks, and can choose the wrong order."], "caution": "The crystal's structure or ground state is in some doubt; see the notes after the results.", "structure": {"cell": {"a": 4.378, "c": 5.385}, "sites": [["Sc", "1a", 0, 0, 0], ["Sc", "2d", "1/3", "2/3", 0.337], ["Co", "2d", "1/3", "2/3", 0.8502]], "relaxed_in": "r²SCAN", "starting_structure": "a calculated one from the Alexandria database"}, "values": {"plasma_frequency_eV": 2.54, "rms_fermi_velocity_1e5_m_per_s": 2.56, "resistivity_times_mean_free_path_1e-16_ohm_m2": 21.6, "lowest_plasma_frequency_eV": 2.46, "highest_plasma_frequency_eV": 2.71, "resistivity_times_mean_free_path_along_best_axis_1e-16_ohm_m2": 19.1, "resistivity_times_mean_free_path_along_worst_axis_1e-16_ohm_m2": 23.1}, "ground_state": {"method": "r²SCAN", "program": "dft", "energy_above_hull_meV_per_atom": 153, "magnetic_order": "antiferromagnetic"}, "notes_on_the_results": {"notes": ["The plasma frequency is 2.46 eV in the ab plane and 2.71 along c, with a root mean square of 2.54. On their own k-mesh, these sums have 0.68 states per eV and atom at the Fermi level.", "The resistivity times λ is 23.1 × 10⁻¹⁶ Ω m² in the ab plane and 19.1 along c, with a harmonic mean of 21.6.", "The remaining notes are on the crystal's structure and ground state.", "Another structure of this formula, one built by analogy in space group Pnnm, lies 40 meV per atom below the crystal.", "In its magnetic order, a distortion strains the crystal by up to 0.6%, which is averaged out in the structure that is given."]}, "run_times": {"this_property": ["r²SCAN single point with band energies, 11 runs (10 atoms, 576 k-points, spin-polarised): from 30 s (bands at 320 k-points) to 93 s (bands at 473 k-points) on 16 vCPUs, summing to 11 min.", "BoltzTraP2, band interpolation and Boltzmann transport, 4 runs (10 atoms, 14 bands): from 7 s (119 irreducible k-points) to 45 s (2,341 irreducible k-points) on 4 vCPUs (AMD EPYC), summing to 73 s.", "Together these used 3.0 vCPU-hours."]}}